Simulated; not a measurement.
{"formula": "Na2CuMgCl5", "space_group": "Cmc2_1", "property": "refractive index and optical absorption", "method": {"name": "r²SCAN by independent particles, moved to HSE06's gap, without excitons, local fields, phonons or spin–orbit coupling", "program": "dft", "known_error": "In our tests on 54 crystals with direct gaps over 1.2 eV, it missed the refractive index measured below the gap by 3% on average, while Abbe numbers were about a quarter too high, and absorption near the edge was often only half the measured."}, "notes": ["The onsets share the error of HSE06's gap. In our tests on 80 compounds of Cu or Ag, HSE06 missed the measured gap by 0.35 eV on average, and was usually too narrow.", "The remaining notes are on the crystal's structure and ground state.", "r²SCAN binds monovalent Cu in halides too weakly against divalent Cu and the metal, by 0.3 to 0.5 eV for each Cu atom in our tests against measurement. So it makes the real CuCl, CuBr and CuI unstable, and halides with less Cu too stable.", "r²SCAN puts Cu's and Ag's filled d levels too high, so such a compound's gap is typically 1 to 2 eV too narrow, and can close."], "structure": {"cell": {"a": 3.748, "b": 16.403, "c": 12.587}, "sites": [["Na", "4a", 0, 0.0885, 0], ["Na", "4a", 0, 0.1259, 0.3345], ["Cu", "4a", 0, 0.4434, 0.2277], ["Mg", "4a", 0, 0.2174, 0.629], ["Cl", "4a", 0, 0.0642, 0.6212], ["Cl", "4a", 0, 0.2758, 0.9929], ["Cl", "4a", 0, 0.2923, 0.2644], ["Cl", "4a", 0, 0.3661, 0.6524], ["Cl", "4a", 0, 0.4976, 0.8866]], "relaxed_in": "r²SCAN", "starting_structure": "a calculated one from the Alexandria database"}, "values": {"refractive_index_at_long_wavelengths": 1.69, "electronic_permittivity": 2.87, "refractive_index_at_589_nm": 1.72, "refractive_index_at_589_nm_by_polarisation": {"along a": 1.72, "along b": 1.72, "along c": 1.71}, "birefringence_at_long_wavelengths": 0.004, "birefringence_at_589_nm": 0.005, "abbe_number": 44, "onset_of_direct_absorption_at_1_per_μm_eV": 4.47, "onset_above_band_gap_eV": 0.65, "onset_of_direct_absorption_at_10_per_μm_eV": 6.3, "direct_absorption_at_589_nm_per_μm": 0, "efficiency_of_an_ideal_solar_cell_0.5_μm_thick_by_direct_absorption_percent": 0.0}, "ground_state": {"method": "r²SCAN", "program": "dft", "energy_above_hull_meV_per_atom": 38, "magnetic_order": "none"}, "notes_on_the_results": {"notes": ["Every transition is moved up by 1.24 eV, which makes the least direct gap 3.82 eV, as in HSE06. That is also its band gap.", "The transition across r²SCAN's least direct gap, at Γ, is weak: its Kane energy 2|p|²/m is 0.21 eV, as a mean over polarisations (0.63 along a, 0.00 along b and 0.00 along c). No transition at that point up to 3.0 eV higher has a mean Kane energy of 1 eV.", "Direct absorption that is under 1 per μm, but can still matter in a thick piece, begins at the least direct gap of 3.82 eV.", "Some polarisation reaches 1 per μm at 3.98 eV, and at 4.85 eV all of them do, a spread of 0.87 eV. By axis, it is first reached at 3.98 eV along a, 4.85 eV along b and 4.31 eV along c.", "Up to 11 eV, the mean ε₂, smoothed by 0.1 eV, has a peak of 5.0 at 10.5 eV."]}, "run_times": {"this_property": ["HSE06 single point with band energies (18 atoms, 24 k-points, bands at 3 k-points): 47 s on 16 vCPUs (Intel Xeon).", "r²SCAN single point with independent-particle optics (18 atoms, 81 k-points, 156 bands, k·p interpolation between the k-points): 2.1 min on 4 vCPUs (Intel Xeon).", "r²SCAN single point with independent-particle optics (18 atoms, 81 k-points, 1 k-point for the optics, 34 empty bands): 67 s on 4 vCPUs (Intel Xeon).", "Together these used 25 vCPU-minutes."]}}